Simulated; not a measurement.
{"formula": "TiSeO3F2", "space_group": "P2_1/c", "property": "electric field gradients and quadrupole couplings", "method": {"name": "r²SCAN+rVV10", "program": "dft", "known_error": "In our tests on 74 crystals, 83 quadrupole couplings of various elements lay typically 10% from the measured ones, and within 25% four times in five, though small ones can be far off."}, "notes": ["The gradients are for atoms at rest. Vzz is the tensor's principal value of largest size. A coupling is the size of eQVzz/h, for the isotope's tabulated quadrupole moment Q (Stone, IAEA, INDC(NDS)-0833, 2021). A site's number counts its element's sites in the structure's order.", "The remaining notes are on the crystal's structure and ground state.", "In a wide-gap oxide of Ti, V, Nb, Ta, Mo or W, the gap in r²SCAN+rVV10 is typically 0 to 15% below the measured edge of absorption, by our tests."], "caution": "Some of these results are doubtful; see the notes after them.", "values": {"sites": {"Ti1": {"Vzz_1e21_V_per_m2": -2.56, "asymmetry": 0.91, "Vzz_axis": "at 19° to its shortest bond (to O)", "isotope": "49Ti", "quadrupole_coupling_size_MHz": 15.3, "highest_NQR_line_MHz": 2.98}, "Ti2": {"Vzz_1e21_V_per_m2": 2.57, "asymmetry": 0.93, "Vzz_axis": "towards a neighbouring O", "isotope": "49Ti", "quadrupole_coupling_size_MHz": 15.4, "highest_NQR_line_MHz": 2.99}, "Se1": {"Vzz_1e21_V_per_m2": -37.5, "asymmetry": 0.19}, "Se2": {"Vzz_1e21_V_per_m2": -38.3, "asymmetry": 0.23}, "O1": {"Vzz_1e21_V_per_m2": -1.47, "asymmetry": 0.11, "isotope": "17O", "quadrupole_coupling_size_MHz": 0.909, "highest_NQR_line_MHz": 0.272}, "O2": {"Vzz_1e21_V_per_m2": 13.4, "asymmetry": 0.05, "isotope": "17O", "quadrupole_coupling_size_MHz": 8.32, "highest_NQR_line_MHz": 2.49}, "O3": {"Vzz_1e21_V_per_m2": 13.9, "asymmetry": 0.1, "isotope": "17O", "quadrupole_coupling_size_MHz": 8.62, "highest_NQR_line_MHz": 2.58}, "O4": {"Vzz_1e21_V_per_m2": 13.9, "asymmetry": 0.1, "isotope": "17O", "quadrupole_coupling_size_MHz": 8.63, "highest_NQR_line_MHz": 2.58}, "O5": {"Vzz_1e21_V_per_m2": 13.6, "asymmetry": 0.06, "isotope": "17O", "quadrupole_coupling_size_MHz": 8.44, "highest_NQR_line_MHz": 2.53}, "O6": {"Vzz_1e21_V_per_m2": 18.4, "asymmetry": 0.25, "isotope": "17O", "quadrupole_coupling_size_MHz": 11.4, "highest_NQR_line_MHz": 3.38}, "F1": {"Vzz_1e21_V_per_m2": 9.37, "asymmetry": 0.03}, "F2": {"Vzz_1e21_V_per_m2": 7.66, "asymmetry": 0.5}, "F3": {"Vzz_1e21_V_per_m2": 5.22, "asymmetry": 0.18}, "F4": {"Vzz_1e21_V_per_m2": 5.88, "asymmetry": 0.21}}}, "structure": {"cell": {"a": 6.524, "b": 7.309, "c": 17.319, "beta": 112.12}, "sites": [["Ti", "4e", 0.1171, 0.1015, 0.372], ["Ti", "4e", 0.1216, 0.5792, 0.3723], ["Se", "4e", 0.3387, 0.1592, 0.642], ["Se", "4e", 0.4448, 0.6614, 0.6433], ["O", "4e", 0.052, 0.1589, 0.8732], ["O", "4e", 0.1656, 0.1622, 0.1292], ["O", "4e", 0.1828, 0.5209, 0.1466], ["O", "4e", 0.394, 0.52, 0.3547], ["O", "4e", 0.4074, 0.1585, 0.3678], ["O", "4e", 0.4772, 0.6793, 0.7511], ["F", "4e", 0.0168, 0.0972, 0.2494], ["F", "4e", 0.1953, 0.6586, 0.8603], ["F", "4e", 0.2175, 0.0629, 0.4828], ["F", "4e", 0.2649, 0.6093, 0.4833]], "relaxed_in": "r²SCAN+rVV10", "starting_structure": "a guess, made by putting other elements into another crystal's structure, and relaxing or resizing it with learned potentials"}, "ground_state": {"method": "r²SCAN+rVV10", "program": "dft", "energy_above_hull_meV_per_atom": 0, "magnetic_order": "none"}, "notes_on_the_results": {"notes": ["Where the asymmetry is near 1, Vzz's sign and axis say little."]}, "run_times": {"this_property": ["r²SCAN+rVV10 single point with electric field gradients (56 atoms, 60 k-points): 21 s on 16 vCPUs (AMD EPYC)."]}}